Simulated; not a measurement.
{"formula": "ZnSnO3", "space_group": "R3c", "property": "Mössbauer parameters", "of": {"nucleus": "119Sn"}, "method": {"name": "r²SCAN", "program": "our DFT code", "known_error": "In our tests its isomer shifts missed 27 measured ones by 0.12 mm/s on average, and its splittings were typically a quarter off, and too large for tin(II)."}, "notes": ["The parameters are for atoms at rest. The splitting has the sign of eQVzz, for the excited nucleus's tabulated quadrupole moment Q of −132 mb (Stone, IAEA, INDC(NDS)-0833, 2021).", "The isomer shift is against CaSnO₃ or SnO₂, from the density at the nucleus by a straight line that is fitted to measured shifts. How well it ranks similar crystals hasn't been tested.", "Spin–orbit coupling is left out, which can move the gradients at and beside Sn. In our tests it moved some heavy elements' by next to nothing, and Bi's in Bi₂Se₃ by over half.", "The remaining notes are on the crystal's structure and ground state.", "The gap of an oxide of Zn, Cd, In or tetravalent Sn in r²SCAN is often half the real one."], "caution": "The crystal's structure or ground state is in some doubt; see the notes after the results.", "structure": {"cell": {"a": 5.27, "c": 14.021}, "sites": [["Zn", "6a", 0, 0, 0], ["Sn", "6a", 0, 0, 0.2179], ["O", "18b", 0.0358, 0.3569, 0.2876]], "relaxed_in": "r²SCAN", "starting_structure": "a calculated one from the Materials Project"}, "values": {"sites": {"Sn": {"isomer_shift_mm_per_s": 0.13, "quadrupole_splitting_mm_per_s": -0.09, "Vzz_1e21_V_per_m2": 1.14, "asymmetry": 0, "Vzz_axis": "along c"}}}, "ground_state": {"method": "r²SCAN", "program": "our DFT code", "energy_above_hull_meV_per_atom": 32, "magnetic_order": "none"}, "notes_on_the_results": {"notes": ["By Löwdin's projections, Sn's valence shell holds 0.84 s and 1.51 p electrons, of which the p orbital along the axis of Vzz holds 0.51 electrons, and the two across it 0.50 each on average. These counts move charge from anions to cations, so they compare only between sites with like neighbours, and to about 0.03 electron. So small an imbalance says little about the gradient. In a few test crystals an s electron was worth about +3.6 mm/s of shift, and a p electron −0.4.", "The remaining notes are on the crystal's structure and ground state.", "Only estimates put some other structures of this formula higher, so one may still be lower. They rest partly on a stored DFT result in VASP's r²SCAN+rVV10, shifted by a fit to the scale of our DFT code's r²SCAN, and partly on a structure that a learned potential relaxed, and DFT didn't."]}, "run_times": {"this_property": ["Our DFT code, r²SCAN single point with electric field gradients (10 atoms, 7×7×7 k-mesh): 6 s on 4 vCPUs (AMD EPYC).", "Our DFT code, r²SCAN single point (10 atoms, 7×7×7 k-mesh): 7 s on 4 vCPUs (AMD EPYC).", "Together these used 52 vCPU-seconds."]}}